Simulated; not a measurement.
{"material": "ZrO2 with Ge on 3.12% of the cation sites, stress-free", "series": ["Fluorite oxides with 1 Ge on cation sites, in a cell of 32 formula units, stress-free: the host changes", "ZrO2 with 1 X on cation sites, in a cell of 32 formula units, stress-free: the element X changes", "ZrO2 with n Ge on cation sites, in a cell of 32 formula units, stress-free: the number n changes"], "method": "Plane-wave PAW DFT in our DFT code, with static nuclei, in a neutral periodic cell of 32 formula units, Zr31GeO64. Structures were searched with the learned potential PET-MAD, which also proposed the steps, and relaxed on r²SCAN+rVV10's forces at the k-point (¼, ¼, ¼). Values in r²SCAN, PBEsol and LDA are each relaxed again in that functional, on its own lattice, and HSE06's are single points on the r²SCAN+rVV10 structures. Energies, gaps and charges are taken on four k-points that include Γ, after a search for lower electronic states, which also tries spin in the main method, and in the others if the gap is narrow. A gap is between the last filled and the first empty level there, a defect's included. The smooth cutoff is centred at 570 eV, or 510 eV in HSE06. The cell's edges are free and its angles held, but for the monoclinic phase's own. The polar phase's long axis is a, its polar and spacer layers alternate along b, and its polar axis is c. Space groups are those of the pure oxides. Each phase was tested for a plateau by relaxing its atoms further, towards 0.001 eV/Å, and then its cell if they moved, and any fall of over 0.5 meV per formula unit was kept. The cations are in one fixed quasi-random arrangement. Coordinations are Hoppe's effective ones, with their weighted bond lengths. The search for the tetragonal phase leans against forms in which Hf and Zr lose their eighth bond, and of two searches for a sevenfold phase, one that keeps it whole is preferred to one that half collapses. Two cells' levels are lined up by the mean electrostatic potential at their O atoms. There is no vibrational, surface or interface energy.", "known_errors": ["The checks against measurements give mean differences, for r²SCAN+rVV10 unless another method is named. Our marks were set beforehand. A value's is in brackets, and changes between compositions or stresses have to be within 50% of their size, with 80% going the right way.", "The polar phase's lattice constants, against measured ones of HfO2 with Ce, Y or Zr and of ZrO2: 0.6% off on 16 values (mark 1%). This met our marks.", "The HSE06 gap, against a film of Hf0.5Zr0.5O2: 6% too high on 1 value (mark 10%). This met our marks.", "The tetragonal phase's energy over the monoclinic's at 0 K, against the heats of that change in hot HfO2 and ZrO2: 28% too high on 2 values (mark 30%); the change is 98% off. This missed our marks.", "Whether the dopants with which one lab found a high remanent polarisation (Y, La, Sr, Ba, Nd, Sm and Er) favour polar over monoclinic HfO2, at 6.25%, more than those with a low one (Al, Ga, In, Mg, Co and Ni): 42 of 42 pairs go the right way. This met our marks. The order within either group wasn't tested.", "Which way HfO2's phases move with more Y, Sr, Ba, Mg or Ce, against experiment: 5 of 6 go the right way. This met our marks. The wrong one is Mg's.", "Other dopants weren't checked, nor the effects of vacancies or strain.", "VASP's r²SCAN+rVV10 differs by 6% on 23 energies (of 36 meV per formula unit on average).", "In undoped crystals, on 33 energies (of 47 meV per formula unit on average), the differences from the RPA are 6% for r²SCAN+rVV10, 33% for r²SCAN, 13% for PBEsol, 35% for LDA and 50% for HSE06.", "A doped cell's stress-free phases are searched twice, the second time harder. So a lower form may remain.", "Another quasi-random arrangement of the dopants changed 84 energies between phases by 24% on average, and 28 meV per formula unit at most."], "energy_over_the_polar_phase_meV_per_formula_unit": {"monoclinic (P2₁/c)": {"r²SCAN+rVV10": -30.9, "r²SCAN": -46.6, "PBEsol": -49.3, "LDA": -37.1, "HSE06": -59.2, "methods_agree_on_the_sign": "yes"}, "antipolar orthorhombic (Pbca)": {"r²SCAN+rVV10": 0.6, "r²SCAN": 6.6, "PBEsol": 1.5, "LDA": -2.5, "HSE06": 10.8, "methods_agree_on_the_sign": "no"}, "tetragonal (P4₂/nmc)": {"r²SCAN+rVV10": -2.2, "r²SCAN": 2.3, "PBEsol": 0.2, "LDA": -17.9, "HSE06": 3.6, "methods_agree_on_the_sign": "no"}}, "lowest_of_these": {"r²SCAN+rVV10": "monoclinic", "r²SCAN": "monoclinic", "PBEsol": "monoclinic", "LDA": "monoclinic", "HSE06": "monoclinic"}, "changes": {"from": "ZrO2, stress-free", "the monoclinic (P2₁/c) phase's energy over the polar phase's, in meV per formula unit": {"r²SCAN+rVV10": 3.3, "r²SCAN": 3.8, "PBEsol": 3.4, "LDA": 2.4, "HSE06": 3.5, "methods_agree_on_the_sign": "yes"}, "the antipolar orthorhombic (Pbca) phase's energy over the polar phase's, in meV per formula unit": {"r²SCAN+rVV10": 14.4, "r²SCAN": 16.6, "PBEsol": 12.7, "LDA": 10.7, "HSE06": 18.2, "methods_agree_on_the_sign": "yes"}, "the tetragonal (P4₂/nmc) phase's energy over the polar phase's, in meV per formula unit": {"r²SCAN+rVV10": -29.0, "r²SCAN": -28.1, "PBEsol": -25.8, "LDA": -28.0, "HSE06": -28.1, "methods_agree_on_the_sign": "yes"}, "the polar phase's gap, in eV": {"r²SCAN+rVV10": -0.07, "r²SCAN": -0.05, "PBEsol": -0.16, "LDA": -0.17, "HSE06": -0.06, "methods_agree_on_the_sign": "yes"}, "the polar phase's last filled and first empty levels, in eV": {"HSE06": [0.01, -0.05]}}, "phases": {"polar orthorhombic (Pca2₁)": {"search": "PET-MAD relaxed 51 starts, of which 51 kept this phase, and r²SCAN+rVV10 refined 2.", "r²SCAN+rVV10": {"a_b_c_A": [5.281, 5.051, 5.076], "volume_per_cation_site_A3": 33.85, "by_element": {"Ge": {"coordination": 5.5, "bond_A": 1.925, "bader_charge_e": 2.5}, "Zr": {"coordination": 6.6, "bond_A": 2.142, "bader_charge_e": 2.69}, "O": {"coordination": 3.3, "bond_A": 2.131, "bader_charge_e": -1.34}}, "mean_anion_shifts_from_fluorite_A": {"tetragonal_along_a": 0.371, "polar_along_c": 0.264, "antipolar_along_c": 0.271}, "rms_shift_from_the_pure_phase_A": 0.09}, "r²SCAN": {"a_b_c_A": [5.299, 5.062, 5.09]}, "PBEsol": {"a_b_c_A": [5.266, 5.042, 5.065]}, "LDA": {"a_b_c_A": [5.219, 5.007, 5.026]}, "gap_eV": {"r²SCAN+rVV10": 4.33, "r²SCAN": 4.35, "PBEsol": 3.71, "LDA": 3.73, "HSE06": 5.46}}, "monoclinic (P2₁/c)": {"search": "PET-MAD relaxed 51 starts, of which 51 kept this phase, and r²SCAN+rVV10 refined 2.", "r²SCAN+rVV10": {"a_b_c_A": [5.317, 5.126, 5.199], "angles_deg": [90.0, 90.0, 99.0], "volume_per_cation_site_A3": 34.99, "by_element": {"Ge": {"coordination": 5.6, "bond_A": 1.931, "bader_charge_e": 2.51}, "Zr": {"coordination": 6.6, "bond_A": 2.138, "bader_charge_e": 2.68}, "O": {"coordination": 3.4, "bond_A": 2.131, "bader_charge_e": -1.34}}}, "r²SCAN": {"a_b_c_A": [5.351, 5.148, 5.194], "angles_deg": [90.0, 90.0, 99.2]}, "PBEsol": {"a_b_c_A": [5.311, 5.122, 5.186], "angles_deg": [90.0, 90.0, 99.4]}, "LDA": {"a_b_c_A": [5.254, 5.079, 5.158], "angles_deg": [90.0, 90.0, 99.3]}, "gap_eV": {"r²SCAN+rVV10": 4.01, "r²SCAN": 4.08, "PBEsol": 3.44, "LDA": 3.43, "HSE06": 5.09}, "last_filled_and_first_empty_levels'_shifts_from_the_polar_phase_eV": {"HSE06": [0.05, -0.33]}}, "antipolar orthorhombic (Pbca)": {"search": "PET-MAD relaxed 51 starts, of which 51 kept this phase, and r²SCAN+rVV10 refined 5.", "r²SCAN+rVV10": {"a_b_c_A": [5.246, 5.027, 5.075], "volume_per_cation_site_A3": 33.46, "by_element": {"Ge": {"coordination": 5.8, "bond_A": 1.956, "bader_charge_e": 2.48}, "Zr": {"coordination": 6.8, "bond_A": 2.148, "bader_charge_e": 2.69}, "O": {"coordination": 3.4, "bond_A": 2.138, "bader_charge_e": -1.34}}}, "r²SCAN": {"a_b_c_A": [5.254, 5.04, 5.089]}, "PBEsol": {"a_b_c_A": [5.234, 5.018, 5.064]}, "LDA": {"a_b_c_A": [5.197, 4.982, 5.023]}, "gap_eV": {"r²SCAN+rVV10": 3.91, "r²SCAN": 3.91, "PBEsol": 3.32, "LDA": 3.36, "HSE06": 5.03}, "last_filled_and_first_empty_levels'_shifts_from_the_polar_phase_eV": {"HSE06": [0.04, -0.39]}}, "tetragonal (P4₂/nmc)": {"search": "PET-MAD relaxed 51 starts, of which 51 kept this phase, and r²SCAN+rVV10 refined 2.", "r²SCAN+rVV10": {"a_b_c_A": [5.195, 5.077, 5.077], "volume_per_cation_site_A3": 33.48, "by_element": {"Ge": {"coordination": 4.0, "bond_A": 1.794, "bader_charge_e": 2.49}, "Zr": {"coordination": 6.7, "bond_A": 2.153, "bader_charge_e": 2.7}, "O": {"coordination": 3.2, "bond_A": 2.131, "bader_charge_e": -1.35}}, "rms_shift_from_the_pure_phase_A": 0.11, "share_of_Hf_and_Zr_with_eight_bonds_of_those_that_vacancies_allow": 1}, "r²SCAN": {"a_b_c_A": [5.222, 5.087, 5.087]}, "PBEsol": {"a_b_c_A": [5.171, 5.066, 5.066]}, "LDA": {"a_b_c_A": [5.092, 5.032, 5.032]}, "gap_eV": {"r²SCAN+rVV10": 4.58, "r²SCAN": 4.58, "PBEsol": 4.01, "LDA": 4.03, "HSE06": 5.72}, "last_filled_and_first_empty_levels'_shifts_from_the_polar_phase_eV": {"HSE06": [-0.13, 0.13]}}, "non-polar orthorhombic (Pbcn)": {"search": "PET-MAD relaxed 51 starts, of which 51 kept this phase, and r²SCAN+rVV10 refined 2.", "not_found": "In r²SCAN+rVV10 it relaxed to a structure nearer to the tetragonal phase. It ended 0.11 Å rms from the pure tetragonal phase, with 0 atoms over 0.7 Å from its sites, and 4% of the way to the monoclinic phase. That end lies at -2.2 meV per formula unit from the polar phase."}}, "r²SCAN+rVV10_structure_of_the_polar_phase": {"cell_A": [[10.561, 0.0, 0.0], [0.0, 10.103, 0.0], [0.0, 0.0, 10.153]], "fractional_positions": {"Ge": "0.0297 0.9959 0.0133", "Zr": "0.0156 0.0096 0.4972; 0.9877 0.2365 0.2412; 0.9795 0.2394 0.7517; 0.0147 0.5095 0.9988; 0.0126 0.5051 0.5020; 0.9856 0.7400 0.2511; 0.9850 0.7475 0.7512; 0.2394 0.0076 0.2510; 0.2288 0.0077 0.7545; 0.2634 0.2449 0.0043; 0.2650 0.2416 0.5010; 0.2347 0.5080 0.2521; 0.2323 0.5092 0.7480; 0.2653 0.7399 0.0012; 0.2641 0.7416 0.5006; 0.5118 0.0083 0.0000; 0.5145 0.0101 0.4997; 0.4880 0.2428 0.2504; 0.4817 0.2440 0.7495; 0.5158 0.5104 0.9973; 0.5158 0.5084 0.5002; 0.4859 0.7404 0.2507; 0.4832 0.7424 0.7489; 0.7356 0.0057 0.2471; 0.7308 0.0104 0.7473; 0.7621 0.2428 0.9963; 0.7675 0.2415 0.4946; 0.7367 0.5064 0.2483; 0.7364 0.5109 0.7492; 0.7653 0.7489 0.0016; 0.7658 0.7427 0.4998", "O": "0.1396 0.1372 0.1257; 0.1171 0.1446 0.3757; 0.1342 0.1463 0.6311; 0.0893 0.1234 0.8849; 0.0711 0.4047 0.1735; 0.1834 0.4098 0.4305; 0.0657 0.4097 0.6791; 0.1794 0.4046 0.9236; 0.1357 0.6427 0.1273; 0.1140 0.6418 0.3768; 0.1334 0.6454 0.6264; 0.1145 0.6453 0.8768; 0.0662 0.9090 0.1733; 0.1822 0.9077 0.4252; 0.0666 0.9096 0.6742; 0.1794 0.9100 0.9387; 0.3883 0.1078 0.1275; 0.3666 0.1067 0.3765; 0.3829 0.1062 0.6270; 0.3535 0.1119 0.8773; 0.3184 0.3408 0.1810; 0.4335 0.3406 0.4294; 0.3167 0.3437 0.6771; 0.4311 0.3432 0.9304; 0.3857 0.6059 0.1258; 0.3652 0.6067 0.3759; 0.3841 0.6080 0.6248; 0.3639 0.6062 0.8753; 0.3182 0.8400 0.1797; 0.4326 0.8412 0.4298; 0.3125 0.8413 0.6818; 0.4289 0.8430 0.9268; 0.6389 0.1410 0.1245; 0.6169 0.1428 0.3735; 0.6335 0.1471 0.6235; 0.6021 0.1423 0.8758; 0.5699 0.4080 0.1757; 0.6818 0.4081 0.4255; 0.5667 0.4119 0.6800; 0.6820 0.4112 0.9252; 0.6370 0.6435 0.1243; 0.6160 0.6427 0.3745; 0.6354 0.6443 0.6244; 0.6140 0.6470 0.8747; 0.5675 0.9071 0.1775; 0.6831 0.9101 0.4280; 0.5634 0.9096 0.6771; 0.6807 0.9115 0.9284; 0.8997 0.0976 0.1022; 0.8678 0.1055 0.3643; 0.8841 0.1071 0.6168; 0.8415 0.1296 0.8565; 0.8198 0.3349 0.1777; 0.9342 0.3401 0.4219; 0.8184 0.3477 0.6683; 0.9284 0.3498 0.9240; 0.8866 0.6047 0.1268; 0.8646 0.6062 0.3763; 0.8859 0.6107 0.6269; 0.8647 0.6191 0.8771; 0.8168 0.8371 0.1828; 0.9333 0.8418 0.4280; 0.8165 0.8429 0.6796; 0.9361 0.8636 0.9338"}}, "run_times": ["one phase's search with PET-MAD, and its r²SCAN+rVV10 relaxations in our DFT code, 5 runs (96 atoms): 170 to 250 s each on 4 vCPUs (AMD EPYC).", "one phase's search with PET-MAD, and its r²SCAN+rVV10 relaxations in our DFT code, 5 runs (96 atoms): 136 to 224 s each on 8 vCPUs (AMD EPYC).", "tighter r²SCAN+rVV10 relaxations of the phases in our DFT code, 4 runs (96 atoms): 65 to 147 s each on 8 vCPUs (Intel Xeon).", "r²SCAN+rVV10 single points in our DFT code, with a search for lower electronic states and Bader charges (96 atoms): 783 s on 16 vCPUs (AMD EPYC).", "the phases, bands and saddle relaxed again in r²SCAN, in our DFT code, with steps from PET-MAD (96 atoms): 1,412 s on 8 vCPUs (AMD EPYC).", "tighter r²SCAN relaxations of the phases in our DFT code (96 atoms): 444 s on 8 vCPUs (Intel Xeon).", "r²SCAN single points in our DFT code, with a search for lower electronic states (96 atoms): 302 s on 16 vCPUs (AMD EPYC).", "the phases, bands and saddle relaxed again in PBEsol, in our DFT code, with steps from PET-MAD (96 atoms): 893 s on 8 vCPUs (AMD EPYC).", "tighter PBEsol relaxations of the phases in our DFT code (96 atoms): 121 s on 8 vCPUs (AMD EPYC).", "PBEsol single points in our DFT code, with a search for lower electronic states (96 atoms): 86 s on 16 vCPUs (AMD EPYC).", "the phases, bands and saddle relaxed again in LDA, in our DFT code, with steps from PET-MAD (96 atoms): 1,550 s on 8 vCPUs (AMD EPYC).", "tighter LDA relaxations of the phases in our DFT code (96 atoms): 84 s on 8 vCPUs (AMD EPYC).", "LDA single points in our DFT code, with a search for lower electronic states (96 atoms): 86 s on 16 vCPUs (AMD EPYC).", "HSE06 single points in our DFT code, with a search for lower electronic states (96 atoms): 71 s on one H200."]}